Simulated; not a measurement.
{"step": "Si–H + H₂O → Si–OH + H₂", "site": "a dangling bond on Si, backed by three Si", "place": "0.6 Å into the Si from interface 4, the lower (001) face of Si under SiO₂", "stack": "HfO₂/SiO₂ on Si(001)", "series": ["water at one passivated site (at H116, a dangling bond on Si, backed by three Si) in a stack of HfO₂/SiO₂ on Si(001), by the passivant", "the step X–H + H₂O → X–OH + H₂ (X is the site's own atom), at the dangling bonds in a stack of HfO₂/SiO₂ on Si(001)", "X–H + H₂O → X–OH + H₂ (X is the site's own atom), at the dangling bond that H116 leaves in a stack of HfO₂/SiO₂ on Si(001), and in stacks of the same bonding, by the channel's share of Ge"], "model": "The clean cell has 289 atoms and is 10.9 × 10.9 Å in the plane. It repeats 16 Å of Si, 6 Å of amorphous SiO₂, 10 Å of amorphous HfO₂ and 6 Å of amorphous SiO₂, with no vacuum. The cell is a periodic stack of 16 Å of Si(001), at its own r²SCAN lattice in the plane, and 10 Å of amorphous HfO₂, of about 9.5 g/cm³, with 6 Å of amorphous SiO₂ between them on each side. The channel's two faces have 24 Si–O and 4 Si–H bonds, and 2 Si–Si between their own atoms. The film has just enough oxygen to close every shell. The learned potentials NEP89 and PET-MAD melted the film and cooled it over about 160 ps, with restraints that kept the faces' chosen bonds, the layers and a small dipole, and kept it from crystallising. It was chosen from several such quenches for a clean gap and a weak field in the channel, in r²SCAN. r²SCAN made and undid 24 defects in it, to let it settle, and relaxed its atoms and its period. A real interface has many local structures, and this is only one model.", "method": "Plane-wave PAW DFT in our DFT code, with waves that fade out about a cutoff of 510 eV and end at 561, the one k-point (¼, ¼, ¼) and 0.01 eV of Gaussian smearing. A model of springs sketched routes for this step, with its possible partners and the sides from which they meet. A learned potential followed those, and proposed 4 routes. The meta-GGA r²SCAN took a single point at each one's top, and relaxed the ends of each, with all atoms free in a fixed lattice. It ran a climbing-image nudged elastic band of five inner images on 3 of them, and the one with about the lowest top is given, with a preference for the named bonds and for low ends. The screened hybrid HSE06 then relaxed that route's ends and band again. The values in the double range-separated hybrid HISS are single points on HSE06's structures. The values in r²SCAN+rVV10 and the GGA RPBE are single points on r²SCAN's structures. The periodic images of each stage's fitted dipole are removed by this study's own model of layered dielectrics. Every functional's start, top and end were solved with a search for lower electronic states. This is one step at one site of one model, and another mechanism can be lower. The energies have no vibrations, tunnelling or temperature.", "known_errors": "Against 10 measured activation energies of H₂'s reaction with dangling bonds and of the H's loss, with zero-point terms, HSE06 was 0.35 eV off on average (16% of their size). That missed our marks, but beat predicting no change between like cases. The others' mean misses were: HISS 0.36 eV (17%), r²SCAN 0.39 eV (18%). At the Si and Ge of a channel, its barriers counted from H₂ in the gas were on average 0.33 eV too low (21%), and its energies to free an H atom 0.48 eV too high (18%). Some of the measured barriers count from H₂ dissolved in the oxide, which could move that first error by 0.1 eV (6%) either way. Those are all in Si, SiGe, SiC or SiO₂, and no other material's, passivant's or step's energy was checked. In 162 cases drawn at random, a wider search from another seed found a top over 0.1 eV lower in r²SCAN for 11, by up to 1.05 eV (65% of its barrier). In 124 cases, VASP's r²SCAN barrier on the same structures differed by 0.01 eV on average (0.9%).", "notes": ["In HSE06 and r²SCAN the program warned that an end may lie above its minimum, which would make the barrier from it too low.", "In HSE06 the path passes a well of at least 0.29 eV, so it is more than one step, and only one of its tops was climbed.", "In HSE06 the path dips at least 0.29 eV under its start on that side of the top, so the barrier from that dip is higher.", "In r²SCAN the path dips at least 0.14 eV under its start on that side of the top, so the barrier from that dip is higher.", "In r²SCAN another route's end, with the products placed otherwise, lies 0.20 eV under this one's, so the barrier from there is that much higher."], "conventions": "The reaction energy is the end's less the start's. Each is this route's own local minimum, with the reactants or the products side by side, and their lowest form can lie well under it. Atoms keep their numbers in the clean stack, but for added ones and the site's own H, which follow those, and z runs across the layers. Each near atom is given in one periodic image, so a bond may cross the cell's edge. An IAO charge is an atom's charge in our DFT code's intrinsic atomic orbitals.", "bonds_in_HSE06": {"broken": ["Si6–H290", "O291–H293"], "formed": ["Si6–O291", "H290–H293"]}, "barrier_eV": {"HSE06": 1.65, "HISS": 1.82, "r²SCAN": 1.54, "r²SCAN+rVV10": 1.53, "RPBE": 1.48}, "reverse_barrier_eV": {"HSE06": 1.71, "HISS": 1.9, "r²SCAN": 1.71, "r²SCAN+rVV10": 1.7, "RPBE": 1.55}, "reaction_energy_eV": {"HSE06": -0.06, "HISS": -0.09, "r²SCAN": -0.16, "r²SCAN+rVV10": -0.17, "RPBE": -0.07}, "eV over the neutral passivated site alone and H₂O in the gas": {"start": {"HSE06": 0.43, "HISS": 0.38, "r²SCAN": 0.23, "r²SCAN+rVV10": 0.01, "RPBE": 0.9}, "top": {"HSE06": 2.08, "HISS": 2.2, "r²SCAN": 1.77, "r²SCAN+rVV10": 1.54, "RPBE": 2.38}, "end": {"HSE06": 0.37, "HISS": 0.29, "r²SCAN": 0.07, "r²SCAN+rVV10": -0.16, "RPBE": 0.83}}, "agreement_of_the_functionals": {"spread_of_the_barrier": "0.34 eV, or 21% of HSE06's barrier", "all_give_the_reaction_energy_one_sign": true}, "paths": {"HSE06": {"distance_along_it_angstrom": [0.0, 2.68, 5.11, 7.36, 9.38, 11.15, 12.26], "uncorrected_energy_eV": [0.0, -0.29, 0.02, 1.65, 0.32, -0.05, -0.06], "lengths_angstrom": {"Si6–H290": [1.47, 1.47, 1.47, 1.7, 2.52, 2.51, 3.26], "Si6–O291": [2.65, 3.14, 2.59, 1.83, 1.66, 1.66, 1.65], "H290–H293": [2.66, 1.74, 2.41, 1.02, 0.74, 0.74, 0.74], "O291–H293": [0.97, 0.96, 0.96, 1.22, 2.22, 3.14, 2.92]}}, "r²SCAN": {"distance_along_it_angstrom": [0.0, 2.15, 3.49, 4.97, 6.32, 7.87, 9.09], "uncorrected_energy_eV": [0.0, -0.14, 0.16, 1.54, 0.54, -0.02, -0.17], "lengths_angstrom": {"Si6–H290": [1.47, 1.47, 1.47, 1.69, 2.3, 2.85, 3.28], "Si6–O291": [2.64, 2.95, 2.54, 1.84, 1.68, 1.66, 1.66], "H290–H293": [2.66, 1.92, 1.95, 1.02, 0.74, 0.74, 0.74], "O291–H293": [0.97, 0.97, 0.97, 1.23, 2.07, 2.43, 2.96]}}}, "hydrogen's_vibrations_in_r²SCAN": {"moving_atoms_with_all_others_held": ["H290", "H293"], "harmonic_modes_per_cm": {"start": [474, 525, 746, 1193, 2300, 3554], "top": ["1269i", 488, 1135, 1248, 1783, 1854], "end": [305, 345, 431, 518, 592, 4348]}, "zero_point_energy_to_add_eV": {"barrier": {"H": -0.142, "D": -0.1}, "reverse_barrier": {"H": -0.002, "D": -0.001}, "reaction_energy": {"H": -0.14, "D": -0.099}}}, "rates": {"about": "Estimates as (kT/h) exp(−barrier/kT), with any zero-point term above, and with no entropy or tunnelling. They are for atoms that already lie as at that end, so the supply of a reactant isn't in them. A barrier under 0.15 eV has none, nor has a path with no top between its ends, or an end that is held or that lies over a dip. The isotope ratio is from the harmonic partition functions of the modes above. An error of 0.1 eV is a factor of 18 at 125 °C, and of 6 at 400 °C.", "reverse at 125 °C": {"log10_per_second": {"HSE06": -8.7, "HISS": -11.1, "r²SCAN": -8.7, "r²SCAN+rVV10": -8.6, "RPBE": -6.7}, "spread_in_decades": 4.4, "rate_over_that_with_D_for_every_moving_H": 1.9}, "reverse at 400 °C": {"log10_per_second": {"HSE06": 0.4, "HISS": -1.1, "r²SCAN": 0.4, "r²SCAN+rVV10": 0.4, "RPBE": 1.6}, "spread_in_decades": 2.7, "rate_over_that_with_D_for_every_moving_H": 1.9}}, "electrons_in_HSE06": {"gap of Si, eV": 1.13, "start": {"iao_charges": {"H290": -0.1, "O291": -0.76, "H292": 0.39, "H293": 0.39, "Si6": 0.15}}, "top": {"iao_charges": {"H290": -0.17, "O291": -0.77, "H292": 0.4, "H293": 0.28, "Si6": 0.43}}, "end": {"iao_charges": {"H290": 0.04, "O291": -0.82, "H292": 0.4, "H293": -0.04, "Si6": 0.53}}}, "ends_in_HSE06": {"start": [{"atom": "H290", "bonds_angstrom": {"Si6": 1.466}}, {"atom": "O291", "bonds_angstrom": {"H292": 0.962, "H293": 0.967}, "bond_angles_degrees": [101.6]}, {"atom": "H292", "bonds_angstrom": {"O291": 0.962}}, {"atom": "H293", "bonds_angstrom": {"O291": 0.967}}, {"atom": "Si6", "bonds_angstrom": {"H290": 1.466, "Si16": 2.335, "Si9": 2.344, "Si5": 2.397}, "bond_angles_degrees": [100.3, 106.2, 108.1, 110.3, 112.5, 119.0]}], "end": [{"atom": "H290", "bonds_angstrom": {"H293": 0.744}}, {"atom": "O291", "bonds_angstrom": {"H292": 0.96, "Si6": 1.651}, "bond_angles_degrees": [118.7]}, {"atom": "H292", "bonds_angstrom": {"O291": 0.96}}, {"atom": "H293", "bonds_angstrom": {"H290": 0.744}}, {"atom": "Si6", "bonds_angstrom": {"O291": 1.651, "Si9": 2.319, "Si16": 2.325, "Si5": 2.493}, "bond_angles_degrees": [102.7, 105.2, 107.1, 109.3, 111.3, 121.0]}]}, "near_atoms_in_HSE06_angstrom": {"start": {"H293": [0.99, 1.5, 0.25], "H290": [-0.03, -0.95, 0.16], "O291": [1.33, 0.92, 0.94], "Si6": [-0.3, -1.07, 1.6], "H292": [2.12, 0.55, 0.51], "O213": [-0.8, 0.72, -1.65], "Si131": [-0.45, -0.75, -2.22], "O276": [1.08, -1.3, -1.89], "O161": [-1.65, -1.68, -1.73], "O117": [-2.6, 1.84, -0.01], "Si16": [-1.11, 0.8, 2.75], "Si257": [-1.95, 1.88, -1.49], "O180": [1.46, 2.84, -1.2], "Si7": [-2.18, 2.41, 1.46], "Si5": [-1.93, -2.82, 1.59], "Si243": [2.4, -2.25, -1.54], "O113": [3.52, 1.83, -0.15], "O111": [2.32, -2.96, -0.08], "Si9": [1.57, -1.82, 2.8], "O108": [-1.01, 3.51, 1.16], "O115": [-2.32, -3.4, 0.09], "O157": [2.93, 1.12, -2.57], "Si203": [2.99, 2.38, -1.58], "Si185": [-2.63, -2.94, -1.41], "Si154": [0.35, 3.96, -1.6], "Si3": [3.58, 2.57, 1.32], "Si11": [1.78, 3.6, 2.51], "Si13": [-3.75, -1.81, 2.65], "O109": [4.31, -1.79, 1.12], "O112": [-5.01, -0.42, -0.34], "O152": [-4.24, -2.62, -1.48], "Si12": [4.53, 0.92, 2.67], "Si2": [-5.36, -0.71, 1.26], "Si228": [-5.33, -1.4, -1.6]}, "top, those over 0.1 Å from the start": {"H293": [0.0, 0.0, 0.0], "H290": [-0.9, -0.42, 0.2], "O291": [1.13, -0.12, 0.45], "Si6": [-0.08, -0.86, 1.61], "H292": [1.77, 0.6, 0.55], "O213": [-0.82, 0.78, -1.86], "Si131": [-0.52, -0.74, -2.35], "O276": [0.97, -1.35, -1.97], "O161": [-1.76, -1.6, -1.84], "O117": [-2.51, 1.78, -0.01], "Si16": [-1.05, 0.86, 2.82], "O180": [1.35, 2.83, -1.26], "Si5": [-1.78, -2.69, 1.54], "O113": [3.23, 1.75, -0.05], "Si9": [1.66, -1.82, 2.87], "O115": [-2.23, -3.27, 0.07], "Si203": [2.86, 2.31, -1.55], "Si13": [-3.66, -1.76, 2.6]}, "end, those over 0.1 Å from the start": {"H293": [-2.27, -0.61, 0.38], "H290": [-2.9, -0.36, 0.08], "O291": [0.64, -0.34, 0.31], "Si6": [-0.12, -0.91, 1.67], "H292": [0.34, 0.48, -0.07], "O276": [1.08, -1.32, -2.07], "Si5": [-1.82, -2.72, 1.54], "O113": [3.34, 1.75, -0.09], "Si9": [1.64, -1.81, 2.89], "Si203": [2.91, 2.3, -1.55]}}, "other_routes_in_r²SCAN": ["Its top lies 0.02 eV over the given one's.", "Its top lies 0.07 eV over the given one's."], "run_times": ["r²SCAN relaxation in our DFT code (289 atoms): 156 s on 16 vCPUs (AMD EPYC).", "r²SCAN single point with a search for lower states in our DFT code (289 atoms): 184 s on 32 vCPUs (AMD EPYC).", "sketches of the reaction's routes from a model of springs: 3 s on 2 vCPUs (Intel Xeon).", "searches for saddles and their ends with a learned potential, and not DFT (292 atoms): 137 s on one shared H100.", "r²SCAN single point in our DFT code, 4 runs (292 atoms): 169 to 388 s each on 16 vCPUs (Intel Xeon).", "r²SCAN relaxation of a reaction's end in our DFT code, 8 runs (292 atoms): 223 to 920 s each on 16 vCPUs (AMD EPYC, Intel Xeon).", "r²SCAN elastic band in our DFT code, 3 runs (292 atoms): 1,492 to 6,761 s each on 32 vCPUs (AMD EPYC, Intel Xeon).", "r²SCAN relaxation of a reaction's end in our DFT code, 2 runs (292 atoms): 17 to 26 s each on one H100.", "r²SCAN single point with a search for lower states in our DFT code, 3 runs (292 atoms): 21 to 28 s each on one H100.", "HSE06 relaxation in our DFT code (289 atoms): 481 s on 32 vCPUs (AMD EPYC).", "HSE06 single point with a search for lower states in our DFT code, 4 runs (289 to 292 atoms): 74 to 77 s each on one H100.", "HSE06 relaxation of a reaction's end in our DFT code, 2 runs (292 atoms): 26 to 33 s each on one H100.", "HSE06 elastic band in our DFT code (292 atoms): 240 s on one H100.", "HISS single point with a search for lower states in our DFT code, 3 runs (292 atoms): 107 to 127 s each on one H100.", "HISS single point with a search for lower states in our DFT code (289 atoms): 100 s on one H200.", "RPBE single point with a search for lower states in our DFT code, 3 runs (292 atoms): 13 to 20 s each on one H100.", "RPBE single point with a search for lower states in our DFT code (289 atoms): 114 s on 32 vCPUs (AMD EPYC).", "r²SCAN+rVV10 single point with a search for lower states in our DFT code, 3 runs (292 atoms): 15 to 17 s each on one H100.", "r²SCAN+rVV10 single point with a search for lower states in our DFT code (289 atoms): 104 s on 32 vCPUs (AMD EPYC).", "r²SCAN displacements of hydrogen in our DFT code, 3 runs (292 atoms): 492 to 780 s each on 16 vCPUs (AMD EPYC, Intel Xeon)."]}